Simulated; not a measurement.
{"fragment": "CHCCHCCH", "formula": "C5H3", "face": "Ru(0001)", "about": "Part of a network of reactions for the thermal atomic layer deposition of Ru on itself. The slab was cut from the crystal at rev-vdW-DF2's lattice (a = 2.711, c = 4.276 Å), and is 6.4 Å thick, with its lowest 50% of atoms held. In rev-vdW-DF2's tests of this slab with Cl, CO and an adatom, a finer k-mesh than the energies' moved an energy of adsorption by up to 0.01 eV (0.5%), a wider cell (where the site was the same) by 0.01 eV (0.6%), and more held layers by 0.07 eV (3.3%), where the percentages are of those energies' mean size.", "method": "Plane-wave PAW DFT. rev-vdW-DF2 made the structures and vibrations, from starts that learned potentials proposed, and r²SCAN+rVV10, optB88-vdW and RPBE are single points on those structures. optB88-vdW is close kin to rev-vdW-DF2, so their agreement shows little, and RPBE has no dispersion, so it binds large fragments too weakly. A star marks what is adsorbed. Each fragment is alone in its cell on a clean face, where a film that grows is crowded and rough. Energies are electronic, with no zero-point energy unless they say so. The slab is Ru64, with its lowest 32 atoms held, in a cell of 1.02 nm² by 22.5 Å, with a dipole correction. Its k-mesh is 2×2 shifted for structures and 3×3 shifted for energies, which are extrapolated from a Gaussian smearing of 0.2 eV. Each energy had a search for lower electronic states. rev-vdW-DF2's also tested for a magnet, and the other methods have spin only where it found one. Free molecules and solids were relaxed in rev-vdW-DF2 too, in cells and meshes of their own, and each method has one cutoff for them and the slab. Atoms count as bonded within 1.22 times the sum of their covalent radii plus 0.1 Å, and hollows of different stacking aren't told apart. Wavenumbers are with the slab held still, so by the reduced mass the stretch of a bond to one of its atoms is too low, by up to about half where that atom is much the lighter.", "search": "The learned potential PET-MAD relaxed 64 starts, which were made by docking it at random sites. It then tried 32 changes to the lowest. Another learned potential relaxed 96 more starts. DFT relaxed 3 of the proposed structures.", "known_errors": ["Against 9 binding energies of H, O and small molecules on Ru, Rh and Ir, derived from measurements, the mean absolute error was 0.33 eV (29% of the mean size) in rev-vdW-DF2, 0.49 (43%) in r²SCAN+rVV10, 0.33 (29%) in optB88-vdW and 0.29 (25%) in RPBE. In rev-vdW-DF2, all of them were too strong. RPBE's error is mostly that of NH₃ and two alkanes, which it binds too weakly or not at all. In rev-vdW-DF2, 7 differences between them of over 0.2 eV (0.61 on average) were 25% off, and 100% had the right sign. So rev-vdW-DF2 missed our pass mark (0.2 eV and 25%, with differences under 50% off and 85% right in sign). Trends between faces are barely tested. No measured case had a halogen, a precursor or a large ligand, or was on Mo or a compound.", "A random 75 early fragments were searched again, about three times as hard and from another seed. In rev-vdW-DF2 that found a state over 0.1 eV lower (3% of a mean formation energy) in 6 of them, by at most 0.8 eV. The larger ones among them had had about 50 to 65 starts on PET-MAD, where later ones have 112."], "first_starts_that_became_something_else_on_PET-MAD": {"cyclo[CCHCCHCH]*": 1}, "formation_energy_eV": {"reaction": "5 CH4(g) → CHCCHCCH* + 8.5 H2(g)", "rev-vdW-DF2": 4.47, "r²SCAN+rVV10": 4.96, "optB88-vdW": 4.73, "RPBE": 6.33, "range": "1.86 eV, 36% of their mean size (0.49 eV without RPBE)", "signs": "agree"}, "in_rev-vdW-DF2": {"bonded": "C to 3 Ru (×4); C to 1 Ru", "bonds_to_the_slab_Å": {"C1–Ru(s)": [2.1, 2.21, 2.44], "C3–Ru(s)": [2.04, 2.26, 2.49], "C4–Ru(s)": [2.24], "C6–Ru(s)": [2.03, 2.26, 2.47], "C7–Ru(s)": [2.1, 2.22, 2.4]}, "own_bonds_Å": {"C1–H2": 1.1, "C1–C3": 1.39, "C3–C4": 1.42, "C4–H5": 1.09, "C4–C6": 1.43, "C6–C7": 1.4, "C7–H8": 1.1}, "bader_charge_e": -1.06, "bader_charges_e": {"C1": -0.33, "H2": 0.09, "C3": -0.31, "C4": -0.01, "H5": 0.08, "C6": -0.31, "C7": -0.34, "H8": 0.09}, "work_function_eV": {"clean": 5.3, "with_it": 4.56}, "d_band_centre_of_the_bonded_atoms_when_clean_eV": -1.46, "largest_move_of_a_slab_atom_Å": 0.1, "wavenumbers_cm-1": "136 229 268 273 289 394 411 435 490 522 523 711 716 790 883 915 959 991 1201 1448 1460 3006 3016 3044", "poses_and_their_eV_above_it_on_the_structures_mesh": [["C to 3 Ru (×4); C to 1 Ru", 0.0], ["C to 3 Ru (×2); C to 1 Ru; C to 2 Ru (×2)", 0.01], ["C to 2 Ru (×4); C to 1 Ru", 0.62]], "structure_Å": "C1 0.00 0.00 1.63; H2 -0.58 -0.31 2.51; C3 1.37 0.23 1.62; C4 2.56 0.73 2.22; H5 2.57 1.43 3.06; C6 3.75 0.23 1.60; C7 5.12 -0.01 1.62; H8 5.69 -0.32 2.51; Ru(s) -1.53 -1.02 0.04; Ru(s) -0.19 1.37 0.06; Ru(s) 1.15 -1.08 0.07; Ru(s) 2.55 1.38 0.07; Ru(s) 3.95 -1.08 0.06; Ru(s) 5.29 1.38 0.06; Ru(s) 6.63 -1.03 0.04"}, "run_times": ["a search for a fragment's poses with the learned potential PET-MAD (72 atoms): 215 s on 16 vCPUs (AMD EPYC).", "relaxations with a learned potential, and not DFT (72 atoms): 13 s on one shared H100.", "rev-vdW-DF2 relaxation of a slab, 4 runs (64 to 72 atoms): 29 to 139 s each on 16 vCPUs (AMD EPYC).", "rev-vdW-DF2 single point on a slab, with a search for lower electronic states, 3 runs (64 to 72 atoms): 16 to 311 s each on 16 vCPUs (AMD EPYC).", "r²SCAN+rVV10 single point on a slab, with a search for lower electronic states, 2 runs (64 to 72 atoms): 127 to 130 s each on 16 vCPUs (AMD EPYC).", "optB88-vdW single point on a slab, with a search for lower electronic states, 2 runs (64 to 72 atoms): 32 to 40 s each on 16 vCPUs (AMD EPYC).", "RPBE single point on a slab, with a search for lower electronic states, 2 runs (64 to 72 atoms): 24 to 36 s each on 16 vCPUs (AMD EPYC).", "rev-vdW-DF2 force constants of an adsorbate by finite differences in the DFT code, 2 runs (72 atoms): 253 to 284 s each on 16 vCPUs (AMD EPYC)."]}